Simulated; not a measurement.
{"formula": "Ba3(BO3)As", "space_group": "P6_3/mmc", "property": "surface energy and band edges", "of": {"face": "(1 0 -1 3)", "terminations": ["BaO3, with B at 0.48 Å beneath it as cut", "Ba, with As at 1.20 Å beneath it as cut"]}, "method": {"name": "r²SCAN on a slab", "program": "dft"}, "notes": ["The cut isn't flat, but goes round some atoms.", "The cut breaks 8.1 Ba–As (3.48 to 3.50 Å) and 8.1 Ba–O (2.74 to 2.77 Å) bonds per nm², for the two new faces together.", "The slab's two sides differ, so its energy and stress are their means, and any pair of numbers is in the order of the terminations.", "The slab is bare and stoichiometric. A learned potential (PET-OMat) chose its cut.", "The remaining notes are on the crystal's structure and ground state.", "The gap in r²SCAN is typically 20 to 30% too narrow, by our tests."], "caution": "Some of these results are doubtful; see the notes after them.", "values": {"mean_surface_energy_J_per_m2": null, "ionisation_energy_eV": null, "electron_affinity_eV": null}, "structure": {"cell": {"a": 5.534, "c": 13.914}, "sites": [["Ba", "2b", 0, 0, 0.25], ["Ba", "4f", "1/3", "2/3", 0.6021], ["B", "2c", "1/3", "2/3", 0.25], ["As", "2a", 0, 0, 0], ["O", "6h", 0.4782, 0.9564, 0.25]], "relaxed_in": "r²SCAN", "starting_structure": "a measured one from the Crystallography Open Database", "slab": {"atoms": 96, "thickness_A": 20.0, "surface_cell": {"a": 5.53, "b": 20.2, "gamma": 82.1}}}, "ground_state": {"method": "r²SCAN", "program": "dft", "energy_above_hull_meV_per_atom": 0, "magnetic_order": "none"}, "notes_on_the_results": {"notes": ["As cut, the slab has an electric field inside, from a polar cut or from charge that passes between its sides, and it wasn't relaxed. Another termination of this face needn't have one. Such a field tilts a slab's levels, and makes its energy depend on its thickness. So its figures are unreliable, and none is given as a value."], "on_the_method": {"known_error": "None applies, since it gives no value."}}, "run_times": {"this_property": ["The learned potential PET-OMat, first guess at the structure, which DFT may not use (16 atoms): 8 s on 4 vCPUs (AMD EPYC).", "The learned potential PET-OMat, screening and relaxations of candidate slabs, 4 runs (at most 128 atoms): from 71 s (1 face) to 13 min (13 faces) on 16 vCPUs (AMD EPYC), summing to 21 min.", "r²SCAN relaxation in a fixed cell, 6 runs (cell with vacuum): from 31 s (32 atoms, 6 k-points, 7 steps) to 8.0 min (192 atoms, 4 k-points, 8 steps) on 16 vCPUs, summing to 16 min.", "r²SCAN single point, 18 runs: from 10 s (16 atoms, 500 k-points) to 8.0 min (96 atoms, 30 k-points, cell with vacuum) on 16 vCPUs (AMD EPYC), summing to 31 min.", "r²SCAN single point, 6 runs: from 11 s (16 atoms, 32 k-points) to 80 s (32 atoms, 16 k-points, cell with vacuum) on 4 vCPUs (AMD EPYC), summing to 3.4 min.", "r²SCAN single point with band energies, 3 runs (cell with vacuum): from 71 s (64 atoms, 18 k-points, bands at 18 k-points) to 8.5 min (192 atoms, 6 k-points, bands at 10 k-points) on 16 vCPUs (AMD EPYC), summing to 14 min.", "r²SCAN single point with band energies (16 atoms, 32 k-points, bands at 1 k-point): 10 s on 4 vCPUs (AMD EPYC).", "HSE06 single point with band energies (16 atoms, 32 k-points, bands at 1 k-point): 30 s on 16 vCPUs (AMD EPYC).", "HSE06 single point (80 atoms, 2 k-points, cell with vacuum): 1.7 h on 32 vCPUs (Intel Xeon).", "HSE06 single point (32 atoms, 6 k-points, cell with vacuum): 9.5 min on 16 vCPUs (AMD EPYC).", "HSE06 single point, out of memory (128 atoms, 2 k-points, cell with vacuum): 22 s on 16 vCPUs (AMD EPYC).", "Together these used 80 vCPU-hours.", "These runs were for 6 cuts of its faces together."]}}